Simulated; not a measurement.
{"formula": "KDyS2", "space_group": "R-3m", "property": "point defect", "of": {"defect": "Zr on Dy's site"}, "method": {"name": "DD-RSH-CAM supercell at one k-point, with the atoms held where r²SCAN+rVV10 left them after a search in PBEsol, and corrected for its size", "program": "VASP 6.6.1, with our DFT code for the band gap and the permittivities, and pydefect 0.10.1 for the correction", "known_error": "Seventeen donors' levels were 0.19 eV from measured ones on average, but the six deeper than 0.1 eV were 0.4 off and the worst 1.7."}, "notes": ["Charges from +1 to −3 were calculated, in a supercell of 48 atoms whose images lie 11.1 Å apart. There, at one mean-value k-point, away from Γ, VASP relaxed 18 defect structures with PBEsol, and then, with r²SCAN+rVV10, the best at each charge that the defect held. A relaxation stops, often at its first step in the second functional, once it is predicted to gain under 4 meV more in the first or 8 meV in the second, and that gain is counted. One that runs out of steps may have up to 50 meV left. The size correction (after Kumagai and Oba) uses a static permittivity of 6.9 to 13.2 by axis.", "Where Zr has a partly filled d or f shell, its levels are less sure, since its structures and spins come from semilocal functionals, and a hybrid too can misplace such a shell.", "Each charge's spin was chosen at a k-point that splits degenerate levels, and in PBEsol unless another came close there, so a higher one may be the true one. Only the nearest neighbours are listed, so longer bonds may be left out.", "The remaining notes are on the crystal's structure and ground state.", "Dy is calculated as trivalent, with its 4f electrons held in the core, so their moment and levels are left out. Its PAW file is pslibrary's, regenerated with an added f projector that was set by agreement with VASP.", "The gap in r²SCAN+rVV10 is usually too narrow, but the 4f levels that are left out, above all Pr's and Tb's, can really lie inside a wide gap, and make the real one narrower still."], "caution": "Some of these results are doubtful; see the notes after them.", "values": {"host_band_gap_eV": 3.97, "stable_charges": [1, 0, -1], "further_charges_may_be_stable": true, "transition_levels": [{"charges": "+1/0", "above_valence_band_eV": 3.15, "below_conduction_band_eV": 0.81}, {"charges": "0/-1", "above_valence_band_eV": 3.86, "below_conduction_band_eV": 0.11}]}, "structure": {"cell": {"a": 4.016, "c": 21.791}, "sites": [["K", "3a", 0, 0, 0], ["Dy", "3b", 0, 0, 0.5], ["S", "6c", 0, 0, 0.2347]], "relaxed_in": "r²SCAN+rVV10", "starting_structure": "a measured one from the Crystallography Open Database"}, "ground_state": {"method": "r²SCAN+rVV10", "program": "our DFT code", "energy_above_hull_meV_per_atom": 0, "magnetic_order_without_4f_moments": "none"}, "notes_on_the_results": {"notes": ["VASP then ran DD-RSH-CAM on four of the defect's structures and on the perfect cell, with the atoms held. Those are the states that were stable in r²SCAN or might become so, with any other spin that lay lowest in PBEsol but that neither of the two could hold, and the hybrid hasn't tested any other charge. The valence-band top is the perfect cell's highest level, moved by r²SCAN's step from its k-point to the true top, and the gap of 4.0 eV is DD-RSH-CAM's by our DFT code. The 4f electrons of Dy are held in the core, so any band edge, level or trapping that they would bring is left out. DD-RSH-CAM's share of exact exchange falls from 100% at short range to 22% at long range, which is the inverse of the crystal's electronic permittivity, and is half way between at 0.4 Å.", "As the Fermi level rises through the gap, the defect's charge goes from +1 to 0, then −1. (+1/0) lies 3.15 eV above the valence-band top and 0.81 eV below the conduction-band bottom. (0/−1) lies 3.86 eV above the valence-band top and 0.11 eV below the conduction-band bottom.", "Counting from the valence-band top, the study from r²SCAN+rVV10's energies, in HSE06's gap of 3.2 eV, has (+1/0) at 2.43 eV. That puts (+1/0) 0.79 eV below HSE06's conduction-band bottom. That study's energy at a charge of 0 isn't plain r²SCAN's, whose self-interaction tends to spread a carrier. The trapped electron's energy is taken from its orbital, as calculated in the same structure without that carrier.", "At a charge of +1, it has 6 S at 2.61 Å, where Dy had 6 S at 2.75 Å. At a charge of 0, with one unpaired electron and 84% of the atoms' spin on one Zr, it has 6 S at 2.64 to 2.69 Å, where Dy had 6 S at 2.75 Å. At a charge of −1, with two unpaired electrons and 65% of the atoms' spin on one Zr, it has 6 S at 2.69 to 2.72 Å, where Dy had 6 S at 2.75 Å.", "With self-interaction taken out, the study in r²SCAN traps an electron 0.79 eV from the conduction-band bottom, at a charge of 0. Methods can differ by half an eV or more on such a carrier, even on one structure.", "No starting structure put a second electron into the first one's distortion, so a state with two may lie lower than any here, which would deepen its level or add one.", "The level (0/−1) lies so near the conduction-band bottom that the charge −1 may not be stable.", "The remaining notes are on the crystal's structure and ground state.", "Learned potentials relaxed some other structures of this formula and put them higher, and DFT didn't calculate them, so one may still be lower."]}, "run_times": {"this_property": ["Our DFT code, r²SCAN DFPT permittivity and Born charges with their ground state (4 atoms, 108 k-points, 256-point k-mesh for the field's response in a reduced basis, 400-point k-mesh for the sum of the electric susceptibility): 89 s on 4 vCPUs (AMD EPYC).", "Our DFT code, RPA@r²SCAN dielectric matrix at one q-point with its ground state (4 atoms, 4 k-points, 911 empty bands, 150 eV screening cutoff): 4 s on 16 vCPUs (AMD EPYC).", "Our DFT code, DD-RSH-CAM single point (4 atoms, 108 k-points): 16 s on 16 vCPUs (Intel Xeon).", "Our DFT code, r²SCAN single point, 2 runs (4 atoms): 6 s (108 k-points) and 8 s (400 k-points) on 4 vCPUs (AMD EPYC).", "Our DFT code, r²SCAN single point with band energies, 3 runs (4 atoms): from 6 s (108 k-points, bands at 8 k-points) to 8 s (108 k-points, bands at 68 k-points) on 4 vCPUs (AMD EPYC), summing to 20 s.", "Our DFT code, HSE06 single point (4 atoms, 108 k-points): 11 s on 16 vCPUs (AMD EPYC).", "Our DFT code, r²SCAN DFPT Γ-point phonons, permittivity and Born charges with their ground state (4 atoms, 108 k-points, 256-point k-mesh for the field's response in a reduced basis, 400-point k-mesh for the sum of the electric susceptibility): 2.8 min on 4 vCPUs (AMD EPYC).", "pydefect, finite-size charge corrections, 27 runs: 2 to 4 s each on 4 vCPUs (AMD EPYC), summing to 59 s.", "Its runs, timed or not, include those on the perfect crystal, and the semilocal search for the defect's structures."]}}